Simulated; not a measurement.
{"material": "amorphous Sb₅₄Si₁₄Se₃₂", "family": "selector and phase-change alloys", "design": {"base": "Sb", "second": "Se", "second_percent": 32, "third": "Si", "third_percent": 14, "fourth": null, "fourth_percent": 0}, "nominal_atomic_percent": {"Sb": 54.0, "Se": 32.0, "Si": 14.0}, "method": "One cell of this glass, which learned potentials quenched from the melt and DFT then relaxed. One cell's values scatter about the glass's. The melts were cooled under a load, which was chosen to bring six trial glasses near their measured densities. So fast a quench leaves more disorder than a real glass has, and the composition may really crystallise or unmix. VASP then calculated the cells in r²SCAN+rVV10 at one k-point, without spin. A cell counts as relaxed if no force is over 0.15 eV/Å. A learned potential proposes how the ions follow a strain or a field, and directions in which it slides are pinned. That can leave one cell's modulus a fifth too high. The moduli are Voigt's averages, an upper bound. Neighbours are counted within 0.4 Å of the sum of their covalent radii but not across four-membered rings, and their means are over the atoms. The mean bond length averages each kind of bond's median. The formation energy is from the elements' crystals and molecules, whose runs had their own cutoff and k-meshes, with no correction. The electrons' responses are plain r²SCAN's. The spectrum is of independent electrons on a finer mesh, with the empty bands raised by HSE06's shift. Tauc's line is fitted where α is 100,000 to 400,000 per cm. The index is at 1550 nm, from that spectrum alone. The index leaves out the defects' absorption, below the Tauc gap or under 0.25 eV in r²SCAN. A nearly gapless cell's index can be a fifth from the others'.", "check_against_measurements": {"summary": "Against measurements on chalcogenide films and glasses, this method's mean error, and its root-mean-square error in a change, were: density 3% low and 4% (32 cases, and 1 with no value); Young's modulus 14% low and 20% (32 cases); index 7% high and 11% (18 cases); dielectric constant κ 4% high and 24% (8 cases, and 2 with no value); Tauc gap 22% low and 29% (27 cases). Over amorphous materials of all sorts, they were 1% high and 2% for 50 bond lengths, and 1% high and 13% for 53 coordination numbers. Between like materials the Tauc gap did no better than predicting no change. There were too few cases to judge dielectric constant κ. No formation energy or thermal conductivity was compared.", "properties": {"density": {"bar": "met", "least_change_taken_as_resolved": "10%"}, "Young's modulus": {"bar": "missed, with an error in a change of 20%, against a bar of 13% and 44% for predicting no change", "least_change_taken_as_resolved": "22%"}, "refractive index": {"bar": "missed, with an error in a change of 11%, against a bar of 3.5% and 22% for predicting no change", "least_change_taken_as_resolved": "13%"}, "mean bond length": {"bar": "missed, with an error in a change of 2.7% among films, against a bar of 2% and 22% for predicting no change", "least_change_taken_as_resolved": "4%"}, "mean coordination number": {"bar": "missed, with an error in a change of 13% (15% among films), against a bar of 10% and 69% for predicting no change", "least_change_taken_as_resolved": "17%"}}, "failed": {"Tauc gap, between like materials": "an error in a change of 29%, against a bar of 9% and 24% for predicting no change"}}, "caution": "Some of these results are doubtful; see the notes after them.", "atoms_in_the_cell": {"Sb": 54, "Se": 32, "Si": 14}, "density_g_per_cm3": 5.049, "youngs_modulus_gpa": 25.999, "mean_coordination": 2.92, "mean_bond_length_angstrom": 2.665, "formation_energy_ev_per_atom": -0.082, "bulk_modulus_gpa": 19.198, "shear_modulus_gpa": 10.201, "failures": [], "structure_from_the_learned_potential": {"cubic_cell_side_angstrom": 14.546, "positions_angstrom": {"Sb": [[2.836, 1.752, 9.582], [7.772, 0.843, 5.777], [10.463, 4.535, 13.147], [0.422, 13.25, 7.707], [5.634, 13.794, 4.76], [2.49, 9.291, 8.386], [5.899, 5.579, 9.736], [11.053, 7.301, 11.839], [8.645, 0.656, 3.066], [14.503, 13.682, 1.09], [3.739, 11.804, 14.04], [11.536, 0.601, 6.639], [13.996, 1.344, 8.121], [3.227, 13.664, 6.505], [11.856, 11.484, 12.906], [2.608, 1.078, 13.1], [2.997, 7.688, 4.916], [4.743, 13.874, 12.311], [10.541, 9.882, 10.413], [6.655, 1.01, 13.571], [13.879, 10.584, 10.592], [1.838, 12.195, 9.982], [1.938, 0.647, 4.223], [0.891, 13.381, 12.508], [3.975, 5.281, 7.614], [6.298, 11.586, 0.841], [12.266, 8.8, 13.988], [6.722, 1.516, 9.092], [9.714, 9.791, 7.676], [5.649, 10.081, 3.195], [9.095, 3.536, 3.044], [4.535, 13.863, 9.348], [10.664, 1.147, 14.257], [9.09, 11.278, 13.995], [11.709, 13.176, 0.736], [9.708, 8.722, 0.744], [7.266, 12.433, 10.465], [5.114, 3.0, 10.914], [0.858, 2.63, 5.976], [9.945, 12.659, 3.142], [7.968, 9.95, 11.653], [3.601, 2.491, 6.943], [0.172, 12.955, 3.866], [13.406, 4.238, 3.72], [12.105, 12.769, 5.155], [6.09, 14.345, 1.67], [12.635, 11.512, 8.162], [3.058, 14.161, 1.042], [1.589, 6.743, 7.235], [8.975, 14.411, 12.221], [8.509, 12.395, 7.892], [6.821, 3.467, 4.948], [10.888, 13.6, 9.013], [7.429, 11.62, 4.879]], "Se": [[6.046, 6.562, 2.292], [10.827, 6.424, 8.23], [5.01, 2.834, 3.155], [14.209, 2.696, 13.793], [3.032, 8.457, 1.237], [13.4, 14.467, 11.272], [7.534, 8.334, 8.259], [4.511, 9.972, 6.801], [11.612, 3.987, 5.653], [12.856, 7.613, 5.442], [10.611, 2.65, 9.506], [9.059, 6.701, 5.218], [4.045, 4.652, 0.145], [0.957, 10.242, 6.094], [13.672, 4.566, 10.325], [12.374, 2.094, 2.6], [1.664, 9.096, 12.638], [10.768, 9.451, 3.051], [1.788, 5.817, 3.421], [7.736, 3.695, 0.809], [8.235, 3.954, 11.905], [1.462, 2.679, 2.185], [0.377, 5.963, 0.087], [4.568, 8.968, 10.196], [11.836, 5.963, 2.209], [3.38, 11.386, 3.436], [14.004, 8.173, 9.39], [5.41, 7.848, 13.31], [2.567, 5.947, 11.515], [5.098, 6.207, 5.513], [14.34, 8.976, 2.437], [7.634, 4.598, 8.042]], "Si": [[12.443, 7.884, 3.195], [3.567, 7.984, 11.905], [0.783, 6.977, 12.608], [8.74, 2.031, 10.708], [1.191, 7.258, 1.803], [2.942, 11.219, 5.69], [4.525, 6.839, 0.61], [8.656, 6.558, 7.485], [13.488, 6.744, 11.117], [14.237, 1.684, 1.324], [12.603, 1.613, 12.582], [11.156, 6.179, 5.988], [5.736, 4.364, 1.661], [11.883, 3.412, 11.266]]}}, "structure_relaxed_by_dft": {"cubic_cell_side_angstrom": 14.617, "positions_angstrom": {"Sb": [[2.885, 1.827, 9.713], [7.694, 1.071, 5.945], [10.722, 4.271, 13.379], [0.405, 13.318, 7.733], [5.619, 14.059, 4.811], [2.368, 9.383, 8.393], [5.936, 5.682, 9.814], [10.984, 6.944, 12.067], [8.618, 0.682, 3.199], [0.163, 13.634, 1.272], [3.887, 11.942, 14.324], [11.52, 0.619, 6.755], [13.969, 1.349, 8.177], [3.241, 13.811, 6.489], [12.237, 11.395, 13.18], [2.74, 1.057, 13.153], [3.032, 7.788, 4.875], [4.873, 13.839, 12.365], [10.591, 9.41, 10.177], [6.853, 0.967, 13.507], [13.321, 10.317, 10.528], [1.803, 12.27, 10.027], [1.925, 1.185, 4.228], [1.042, 13.41, 12.626], [3.951, 5.438, 7.722], [6.534, 11.69, 0.855], [12.262, 8.572, 14.117], [6.903, 1.294, 9.362], [9.723, 10.013, 7.488], [5.766, 10.242, 3.224], [9.139, 3.566, 2.882], [4.156, 13.828, 9.284], [10.826, 0.857, 14.38], [9.458, 11.535, 13.98], [11.839, 13.026, 0.916], [9.678, 8.914, 0.732], [7.208, 12.451, 10.457], [5.274, 3.004, 10.952], [0.746, 2.924, 6.195], [9.75, 12.709, 3.367], [8.27, 10.137, 11.686], [3.523, 2.662, 7.045], [0.255, 13.439, 4.177], [13.377, 4.257, 3.719], [12.145, 12.949, 5.133], [6.305, 14.504, 1.557], [12.795, 11.458, 7.877], [3.155, 14.382, 1.106], [1.561, 6.869, 7.164], [9.135, 14.335, 12.207], [8.639, 12.609, 8.001], [6.928, 3.678, 4.848], [11.166, 13.52, 9.067], [7.359, 11.778, 5.121]], "Se": [[6.027, 6.708, 2.251], [10.819, 6.412, 8.183], [5.027, 2.99, 3.183], [14.258, 2.594, 13.862], [2.964, 8.555, 1.234], [13.627, 14.399, 11.323], [7.626, 8.499, 8.234], [4.478, 10.051, 6.87], [11.508, 3.957, 5.558], [12.884, 7.545, 5.379], [10.788, 2.614, 9.55], [9.048, 6.772, 5.18], [4.045, 4.778, 0.1], [0.991, 10.295, 5.923], [13.84, 4.416, 10.522], [12.461, 2.035, 2.647], [1.524, 9.135, 12.653], [10.8, 9.489, 3.065], [1.762, 5.894, 3.468], [7.714, 3.826, 0.742], [8.484, 3.897, 12.011], [1.437, 2.763, 2.097], [0.406, 5.926, 0.101], [4.455, 8.98, 10.18], [11.829, 5.948, 2.16], [3.53, 11.569, 3.463], [13.912, 7.92, 9.43], [5.332, 8.03, 13.326], [2.522, 5.979, 11.604], [5.081, 6.246, 5.575], [14.32, 8.983, 2.361], [7.587, 4.708, 8.065]], "Si": [[12.441, 7.884, 3.146], [3.454, 8.063, 11.941], [0.709, 6.985, 12.677], [8.95, 1.993, 10.795], [1.17, 7.282, 1.792], [2.984, 11.335, 5.694], [4.496, 6.979, 0.566], [8.649, 6.641, 7.46], [13.456, 6.591, 11.249], [14.29, 1.59, 1.326], [12.714, 1.387, 12.667], [11.124, 6.173, 5.944], [5.719, 4.499, 1.64], [12.048, 3.223, 11.378]]}}, "notes_on_the_results": {"known_limit": "A later test found that the cells of amorphous Sb₅₄Si₁₄Se₃₂ have partly unmixed. On average, Sb is 81% of the atoms in a cell's richer half and 29% in the other, where a random mix would give about 62% and 46%. The means over the cells may therefore depend on their size, and needn't be a uniform film's."}, "run_times": ["melt and quench on a learned NEP in LAMMPS, and an anneal on PET-MAD-S 1.6, 6 runs (100 atoms): 999 to 1,168 s each on 4 vCPUs (AMD EPYC).", "r²SCAN+rVV10 relaxation in VASP, 6 runs (100 atoms): 530 to 1,325 s each on 16 vCPUs (AMD EPYC, Intel Xeon).", "r²SCAN response to a field in VASP, with no result, 3 runs: 91 to 6,946 s each on 16 vCPUs (AMD EPYC, Intel Xeon).", "r²SCAN+rVV10 elastic constants in VASP, 6 runs (100 atoms): 570 to 1,679 s each on 16 vCPUs (AMD EPYC).", "HSE06 levels in VASP, 4 runs (100 atoms): 157 to 225 s each on 16 vCPUs (AMD EPYC, Intel Xeon).", "r²SCAN optical spectrum in VASP, 4 runs (100 atoms): 571 to 597 s each on 16 vCPUs (AMD EPYC).", "r²SCAN response to a field in VASP (100 atoms): 7,701 s on 16 vCPUs (Intel Xeon)."]}